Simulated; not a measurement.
{"formula": "U2NpO6", "space_group": "P-3m1", "property": "relaxed structure and formation energy", "method": {"name": "r²SCAN+U (U = 1 eV on uranium and 1 eV on Np)", "program": "dft", "known_error": "On 18 oxides and halides of Np and Pu in our tests, each left out of the fit of its elements' energies, it missed measured formation enthalpies by 0.04 eV per atom on average, but, partly against estimated enthalpies, it put some halides 0.05 to 0.27 too low."}, "notes": ["A learned potential took the relaxation's first steps, and DFT finished it. No distortion of lower symmetry was looked for, except any that an order of spins or orbitals brings, so the crystal may be unstable against one.", "The values with spin–orbit coupling rest on a further run, with no atom moved and the spins started along c. All the others leave it out.", "The hull is built from a list of measured and predicted phases of these elements, in the same method. Most of those were relaxed by a learned potential and then loosely by DFT, which in a few left the potential's cell as it was.", "The energies of the metals with a U, and of O₂, F₂ and Cl₂, each have a shift that is fitted to measured formation enthalpies.", "A label such as O1 counts that element's sites, in the structure's order.", "The formation energy is relative to uranium's fitted energy, Np's fitted energy and O₂'s fitted energy.", "Our list of phases has no other structure of this formula, so none was compared.", "The moments on uranium and neptunium are the spins alone, without the orbital moment, which opposes the spin and is usually as large or larger. The real moments on uranium and neptunium, and their order, may be quite different, or they may vanish.", "Uranium and neptunium have no stable isotopes, so this crystal is radioactive.", "The formation energy isn't corrected for spin–orbit coupling.", "In our tests on UO₂, CeO₂ and CeF₃, the gap in r²SCAN+U was about 1 to 3 eV too narrow (against the measured gaps in Chen and Kaltsoyannis, J. Phys. Chem. C 126, 11426, 2022; Lukens et al., Chemical Science, 2023; and Itoh et al., Journal of Luminescence, 2009).", "r²SCAN+U can choose the wrong magnetic order, or give one to a crystal that really has none."], "caution": "Some of these results are doubtful; see the notes after them.", "values": {"formation_energy_eV_per_atom": -3.674, "energy_above_hull_meV_per_atom": 11, "band_gap_eV": 0.66, "gap_is_direct": true, "least_direct_gap_eV": 0.66, "density_g_per_cm3": 10.97, "volume_Å3_per_atom": 13.61, "magnetic_order": "ferromagnetic", "kind_of_order_is_decided_in_this_method": false, "net_moment_μB_per_formula_unit": 7.0, "band_gap_with_spin_orbit_eV": 0.71, "dimensions_of_bonding": 3, "is_polar": false, "nearest_neighbours_Å": {"Np–O": 2.36, "U–O": 2.36}, "neighbours": {"U": "8 O (6 at 2.36, 1 at 2.38 and 1 at 2.41 Å) [UO₈ cube]", "Np": "8 O (6 at 2.36 and 2 at 2.37 Å) [NpO₈ cube]", "O1": "3 U at 2.36 Å and 1 Np at 2.37 Å", "O2": "3 Np at 2.36 Å and 1 U at 2.38 Å", "O3": "4 U (3 at 2.36 and 1 at 2.41 Å)"}, "shortest_distances_of_other_pairs_Å": {"U–U": 3.85, "Np–Np": 3.85, "U–Np": 3.87}, "lowest_mixture_of_other_formulas": [{"formula": "U3Np2O10", "space_group": "P-1", "share_of_atoms": 0.833, "formation_energy_eV_per_atom": -3.683, "structure_is_by_analogy": true}, {"formula": "UO2", "space_group": "Cmce", "share_of_atoms": 0.167, "formation_energy_eV_per_atom": -3.696, "structure_is_from": "our own calculations"}], "energy_above_that_mixture_meV_per_atom": 11}, "structure": {"cell": {"a": 3.849, "c": 9.546}, "sites": [["U", "2d", "1/3", "2/3", 0.3319], ["Np", "1a", 0, 0, 0], ["O", "2c", 0, 0, 0.2484], ["O", "2d", "1/3", "2/3", 0.0823], ["O", "2d", "1/3", "2/3", 0.5846]], "relaxed_in": "r²SCAN+U (U = 1 eV on uranium and 1 eV on Np)", "before_relaxation": {"source": "a calculated one from the Alexandria database", "space_group": "P-3m1", "cell": {"a": 3.831, "c": 9.366}, "sites": [["U", "2d", "1/3", "2/3", 0.3321], ["Np", "1a", 0, 0, 0], ["O", "2c", 0, 0, 0.2557], ["O", "2d", "1/3", "2/3", 0.0886], ["O", "2d", "1/3", "2/3", 0.5824]]}}, "notes_on_the_results": {"notes": ["Through its 8 O, U shares edges with 9 U and 3 Np. Through its 8 O, Np shares edges with 6 U and 6 Np.", "The relaxed crystal is itself among the listed phases, one from Alexandria.", "The magnetic order is undecided, since the lowest states are too close to rank with confidence.", "The gap depends on the order: in r²SCAN+U and on the same k-points, another state, with opposed spins and no net moment, has a gap that is 0.18 eV wider.", "An order of the f orbitals strains the crystal by up to 1.0% and shifts atoms by up to 0.03 Å, which is averaged out in the structure that is given. Before that averaging, U has 8 O at 2.33 to 2.41 Å; Np has 8 O (2 at 2.34, 2 at 2.36 and 4 at 2.37 Å).", "Occupations of the f shells' natural orbitals, out of 1 for each spin, with U = 1 eV on Np and 1 eV on uranium: U, majority 0.98 × 2, 0.15, 0.08, 0.07, 0.06, 0.05 and minority 0.13, 0.05 × 3, 0.04 × 2, 0.03; Np, majority 1.00, 0.99 × 2, 0.14, 0.09 × 2, 0.08 and minority 0.13, 0.06, 0.05 × 2, 0.03 × 3. These 5f orbitals are found without spin–orbit coupling, which would mix them, so the real states are combinations of them.", "The electrons with a U may settle in several states, and this is the lowest that a search found in this cell. The orbitals with a U have less symmetry than the starting structure, and the atoms were free to follow. An order of f orbitals can distort a crystal far more here than it really does.", "The band gap is direct, at M. Both edges of the gap belong to the majority spin. The valence bands are as high at L, to within 0.01 eV.", "Spin–orbit coupling changes the gap by at most a third, and on average narrows the direct gaps by under a third of the least one, so the bands are taken not to be inverted by it."]}, "run_times": {"relaxation_and_ground_state": ["The learned potential PET-OMat, first guess at the structure, which DFT may not use (9 atoms): 12 s on 4 vCPUs (Intel Xeon).", "r²SCAN+U single point, 16 runs (9 atoms): from 26 s (72 k-points, spin-polarised) to 6.0 min (240 k-points, spin-polarised, light settings) on 4 vCPUs (Intel Xeon), summing to 47 min.", "r²SCAN+U single point, 11 runs (spin-polarised): from 44 s (18 atoms, 96 k-points, light settings) to 3.9 min (36 atoms, 60 k-points, light settings) on 16 vCPUs (Intel Xeon), summing to 22 min.", "r²SCAN+U search for the lowest filling of the orbitals, 3 runs (9 atoms, spin-polarised, light settings): from 1.7 min (30 k-points) to 2.8 min (36 k-points) on 4 vCPUs (Intel Xeon), summing to 6.2 min.", "r²SCAN+U relaxation, 10 runs (spin-polarised): from 2.9 min (9 atoms, 144 k-points, 6 steps) to 61 min (36 atoms, 100 k-points, 7 steps) on 16 vCPUs, summing to 2.1 h.", "r²SCAN+U single point with band energies, 2 runs (9 atoms, 400 k-points, spin-polarised): 2.6 min (bands at 279 k-points) and 3.0 min (bands at 20 k-points) on 16 vCPUs (Intel Xeon).", "r²SCAN+U single point with band energies (9 atoms, 96 k-points, bands at 17 k-points, spin-polarised): 3.0 min on 4 vCPUs (Intel Xeon).", "r²SCAN+U+SOC single point with band energies, 2 runs (9 atoms, 96 k-points): 2.8 min (bands at 17 k-points) and 7.3 min (with a search for the band edges over many further k-points) on 16 vCPUs (Intel Xeon).", "Together these used 48 vCPU-hours."]}}